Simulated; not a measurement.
{"reaction": "[Ru(H₂O)₆]³⁺ + C₂H₇NO ⇌ [Ru(C₂H₇NO)(H₂O)₄]³⁺ + 2 H₂O", "what": "Binding of C₂H₇NO, to give Ru(III) with 1 × ethanolamine, at a net charge of +3", "ligand": {"name": "ethanolamine", "as_a_neutral_molecule": "C₂H₇NO", "SMILES_without_its_movable_protons,_and_with_its_donors_numbered": "[NH2:1]CC[O-:2]"}, "about": "An equilibrium in water at 25 °C and infinite dilution, of the sort that decides what wet etches, cleans and polishes dissolve and keep in solution. A complex here has one central atom, and is given in its lowest form found, with whatever number of bound waters that has. Ions and ligands are crossed to fill series, so many of these species would really precipitate, polymerise or react further, or form too slowly to be seen, and none of that is considered.", "series": ["Binding of C₂H₇NO, to give M(III) with 1 × ethanolamine, at a net charge of +3", "Binding of L, with a charge of 0, to give Ru(III) with 1 × L, at a net charge of +3", "Binding of C₂H₇NO, to give Ru(III) with n × ethanolamine, at a net charge of +3"], "method": {"solvent": "There are two models of the water, both inside a continuum. The fuller one gives each solute 12 explicit outer waters, beyond any that are bound to its centre. The other has no outer waters. The continuum has no hydrogen bonds, and hydrates small or highly charged ions too weakly, so without outer waters a reaction that neutralises charge is often too favourable by many powers of ten.", "structures": "The learned potential OrbMol-v2, with a cheap continuum and corrections from DFT, searched the number of bound waters, the donors, the protons' places, the shape and the conformation. The lowest forms were then relaxed in B3LYP-D4 by PySCF, in C-PCM water with SMD's radii, with def2-SVP on H to F, def2-TZVP on heavier atoms (less the main groups' f functions), and diffuse functions on N, chalcogens and halogens. They were ranked by their free energy in ωB97M-V, the main method, less 8 kJ/mol for each bound water, which is our estimate of its gain from outer waters. The lowest was given outer waters, as were any close second and any likely form with one or two more bound waters, which may last only among outer ones. The lowest of those was then taken, by that method and the potential's vibrations, or by DFT's own where those were in doubt. It's used in every method. The model with no outer waters uses the form from which that cluster was begun, which needn't be its own lowest. Except under its clusters, a species is described below as it is with no outer waters.", "outer_waters": "The learned potential searched about 250 arrangements of the outer waters on that form, and B3LYP-D4 relaxed the whole of the likeliest cluster in which the solute keeps its protons and ligands. Its vibrations are from one-sided differences of DFT's forces, less the potential's estimate of their anharmonic error. A solute X has the chemical potential of X(H₂O)₁₂, less that of (H₂O)₁₂ at a twelfth of the liquid's concentration. One minimum so stands for the liquid's many arrangements. Bound waters may come off as it relaxes, which leaves more than 12 outer ones, and those further ones are subtracted at water's own chemical potential. The solute's conformation isn't searched again among the waters, so it may keep an inner hydrogen bond that they would really open. A free ligand, or an ion with only water's ligands, usually has the mean of two or three independent searches. Any CCSD(T) value with outer waters is ωB97M-V's, plus what CCSD(T) changes in the reaction without them, in which each proton is for this counted as H₃O⁺ less H₂O. There is none if a species has another form among the waters.", "free_energies": "All methods share the terms for nuclear motion: a rigid rotor with B3LYP-D4's unscaled harmonic vibrations, from differences of its forces, with Grimme's free-rotor entropy for modes under about 100 cm⁻¹. Small imaginary wavenumbers, which waters' nearly free turns often give, count as real. The terms include the spin's multiplicity and the symmetry number, which for a complex and its clusters is that of its donors on the nearest ideal polyhedron, halved if it's chiral and its ligand isn't. A linear complex has the whole molecule's, if that is larger. Other forms, conformers and orbital degeneracy aren't counted. Solutes are at 1 mol/L, and water is the pure liquid.", "energies": "Final energies are single points by PySCF, in the def2-TZVPD basis with density fitting, in SMD's continuum of water at 25 °C, with SMD18's radii for Br and I and at least 2 Å for each metal. Elements past Kr have def2's scalar-relativistic core potentials, and there is no other relativity, no spin–orbit coupling and no counterpoise correction. The second continuum is C-PCM, with 1.2 times the van der Waals radii (1.32 Å for H, and at least 2.4 Å for metals) and no surface tensions. The values in a vacuum are on the same structures. There most ions with two or more negative charges don't bind their last electrons, which only the basis holds in. Open shells are unrestricted. Several fillings of the centre's open shell were tried where its levels lie close.", "water": "With outer waters, a water molecule's chemical potential is the step from (H₂O)₁₂ to (H₂O)₁₃, by the means of about 16 searches of each. Without them, it's that of one molecule in the continuum, at 55.34 mol/L.", "properties": "Charges, spins and Wiberg's bond orders are of ωB97M-V's orbitals in SMD, in intrinsic atomic orbitals that are built on the free atoms' Hartree–Fock orbitals. The frontier levels are that calculation's too, where the lowest empty one is often a diffuse state, and the dipole is about the centre of mass.", "tests": "Of 464 species that were searched again with twice the starts, 13 came out over 14 kJ/mol lower with outer waters, which is 2.5 powers of ten in a constant, and 13 as much higher. The largest fall was 25 kJ/mol. Of 925 searches of outer waters on ions that had several, 1 ended over 25 kJ/mol above their middle one, or the lower of two. Such a stray is left out, but wouldn't be noticed in a complex with a ligand, which nearly always has only one. In 189 reactions with no outer waters, ωB97M-V/def2-QZVPPD was 2.9 kJ/mol from the main method on average (4.2% of their free energies' mean size). In 189 reactions with no outer waters, ωB97M-V by Psi4 was 0.9 kJ/mol from the main method on average (1.3% of their free energies' mean size).", "runs": "The runs below include those on rival forms, whose warnings needn't apply to the forms that are used."}, "results": [{"model": "with 12 outer waters", "equation": "[Ru(H₂O)₆]³⁺ + C₂H₇NO ⇌ [Ru(C₂H₇NO)(H₂O)₄]³⁺ + 2 H₂O", "known_error": "Against 553 binding constants that were measured, or follow from measured constants, ωB97M-V's values with 12 outer waters were 2.5 powers of ten off on average (50% of their mean size), with a mean error of +1.8. The other methods' average misses were: PBE0-D3(BJ) 3.3, r²SCAN-D4 2.9, CCSD(T) 2.5 (on 131). Between like-charged cases that differ only in the ion or the ligand, the 2741 changes were off by 67% of their measured mean size, and 92% of the 1754 of a power of ten or more had the right sign. Within one oxidation state, the 2708 changes were off by 67% of their measured mean size, and 92% of the 1736 of a power of ten or more had the right sign. The check of ωB97M-V, whose marks were 2 powers of ten, 50% and 85%, was missed. For the 172 with a ligand that we class, like this one, as binding by two donors, the mean error was +2.3, with a standard deviation of 1.8. Too few have this case's charges or this ion or this ligand to give an error for those.", "scatter": "Independent searches of one solute's outer waters scatter by about 6 kJ/mol, which here is a standard deviation of about 1.3 in the value.", "log₁₀ K of binding": {"ωB97M-V": 12.0, "PBE0-D3(BJ)": 12.1, "r²SCAN-D4": 11.7}, "agreement": "The 3 methods agree in sign, and span 0.4, or 3% of ωB97M-V's value. They share the structures and the model of the water, whose errors aren't in that spread."}, {"model": "with no outer waters", "equation": "[Ru(H₂O)₆]³⁺ + C₂H₇NO ⇌ [Ru(C₂H₇NO)(H₂O)₄]³⁺ + 2 H₂O", "known_error": "Against 553 binding constants that were measured, or follow from measured constants, ωB97M-V's values with no outer waters were 9.3 powers of ten off on average (185% of their mean size), with a mean error of +9.3. The other methods' average misses were: PBE0-D3(BJ) 10.0, r²SCAN-D4 10.1, LC-ωPBE-D3(BJ) 10.4, CCSD(T) 9.1 (on 188). Between like-charged cases that differ only in the ion or the ligand, the 2741 changes were off by 121% of their measured mean size, and 93% of the 1754 of a power of ten or more had the right sign. Within one oxidation state, the 2708 changes were off by 120% of their measured mean size, and 93% of the 1736 of a power of ten or more had the right sign. The check of ωB97M-V, whose marks were 2 powers of ten, 50% and 85%, was missed. For the 172 with a ligand that we class, like this one, as binding by two donors, the mean error was +9.8, with a standard deviation of 4.6. Too few have this case's charges or this ion or this ligand to give an error for those.", "log₁₀ K of binding": {"ωB97M-V": 15.7, "PBE0-D3(BJ)": 16.8, "r²SCAN-D4": 16.2, "LC-ωPBE-D3(BJ)": 17.1}, "agreement": "The 4 methods agree in sign, and span 1.4, or 9% of ωB97M-V's value. They share the structures and the model of the water, whose errors aren't in that spread.", "in_another_continuum": {"ωB97M-V in C-PCM": 18.8}}], "free_energy's_parts_kJ_per_mol": {"ωB97M-V energy in a vacuum": -163.2, "ωB97M-V SMD solvation": 84.8, "B3LYP-D4 nuclear motion, with spin and symmetry": -11.2, "total with no outer waters": -89.6, "ωB97M-V change to the model with outer waters": 20.9, "total with 12 outer waters": -68.6}, "species": [{"species": "[Ru(H₂O)₆]³⁺", "spin": "doublet", "spins_tried": ["doublet"], "ωB97M-V_⟨S²⟩": 0.752, "coordination_number": 6, "shape": "octahedral", "bonds_to_the_centre": [{"donor": "H₂O", "B3LYP-D4_lengths_Å": [2.025, 2.026, 2.033, 2.034, 2.084, 2.084], "ωB97M-V_bond_orders": [0.41, 0.41, 0.41, 0.41, 0.35, 0.35]}], "ωB97M-V_charges_e": {"Ru": 1.47, "H₂O, on average": 0.26}, "ωB97M-V_spin_on_the_centre": 0.92, "most_positive_proton": {"on": "O", "ωB97M-V_charge_e": 0.459, "B3LYP-D4_bond_length_Å": 0.975}, "ωB97M-V_levels_eV": {"highest filled": -10.667, "lowest empty": -1.834}, "ωB97M-V_dipole_D": 0.03, "ωB97M-V_SMD_solvation_energy_kJ_per_mol": -1990.6, "B3LYP-D4_zero_point_energy_kJ_per_mol": 409.2, "symmetry_number": 24, "searched": {"relaxations by the learned potential": 396, "constitutions ranked by DFT": 6, "forms that DFT began to relax": 10}, "its_clusters_with_outer_waters": [{"hydrogen_bonds_given_to_the_outer_waters": 12, "hydrogen_bonds_taken_from_them": 2, "ωB97M-V_charge_on_them_e": 0.99, "B3LYP-D4_bonds_to_the_centre_Å": {"H₂O": [2.018, 2.02, 2.039, 2.05, 2.105, 2.11]}, "ωB97M-V_chemical_potential_less_that_with_no_outer_waters_kJ_per_mol": -108.7}, {"hydrogen_bonds_given_to_the_outer_waters": 12, "hydrogen_bonds_taken_from_them": 2, "ωB97M-V_charge_on_them_e": 0.98, "B3LYP-D4_bonds_to_the_centre_Å": {"H₂O": [2.026, 2.027, 2.041, 2.057, 2.096, 2.103]}, "ωB97M-V_chemical_potential_less_that_with_no_outer_waters_kJ_per_mol": -104.3}, {"hydrogen_bonds_given_to_the_outer_waters": 12, "hydrogen_bonds_taken_from_them": 2, "ωB97M-V_charge_on_them_e": 1.02, "B3LYP-D4_bonds_to_the_centre_Å": {"H₂O": [2.021, 2.027, 2.031, 2.058, 2.094, 2.121]}, "ωB97M-V_chemical_potential_less_that_with_no_outer_waters_kJ_per_mol": -104.6}]}, {"species": "C₂H₇NO", "spin": "singlet", "the_ligands'_movable_protons_are_on": {"alcohol O": 1}, "most_positive_proton": {"on": "O", "ωB97M-V_charge_e": 0.397, "B3LYP-D4_bond_length_Å": 0.97}, "ωB97M-V_most_negative_donor's_charge_e": -0.72, "ωB97M-V_levels_eV": {"highest filled": -9.259, "lowest empty": 1.244}, "ωB97M-V_dipole_D": 1.69, "ωB97M-V_SMD_solvation_energy_kJ_per_mol": -39.8, "B3LYP-D4_zero_point_energy_kJ_per_mol": 255.5, "symmetry_number": 1, "searched": {"relaxations by the learned potential": 132, "constitutions ranked by DFT": 2, "forms that DFT began to relax": 4}, "its_clusters_with_outer_waters": [{"hydrogen_bonds_given_to_the_outer_waters": 1, "hydrogen_bonds_taken_from_them": 3, "ωB97M-V_charge_on_them_e": -0.17, "ωB97M-V_chemical_potential_less_that_with_no_outer_waters_kJ_per_mol": 5.1}, {"hydrogen_bonds_given_to_the_outer_waters": 2, "hydrogen_bonds_taken_from_them": 3, "ωB97M-V_charge_on_them_e": -0.16, "ωB97M-V_chemical_potential_less_that_with_no_outer_waters_kJ_per_mol": 7.3}, {"hydrogen_bonds_given_to_the_outer_waters": 1, "hydrogen_bonds_taken_from_them": 2, "ωB97M-V_charge_on_them_e": -0.12, "ωB97M-V_chemical_potential_less_that_with_no_outer_waters_kJ_per_mol": 11.8}]}, {"species": "[Ru(C₂H₇NO)(H₂O)₄]³⁺", "spin": "doublet", "spins_tried": ["doublet"], "ωB97M-V_⟨S²⟩": 0.753, "coordination_number": 6, "shape": "octahedral", "opposite_each_other": ["H₂O and H₂O", "H₂O and alcohol OH of C₂H₇NO", "H₂O and amine N of C₂H₇NO"], "bonds_to_the_centre": [{"donor": "alcohol OH of C₂H₇NO", "B3LYP-D4_lengths_Å": [2.035], "ωB97M-V_bond_orders": [0.41]}, {"donor": "amine N of C₂H₇NO", "B3LYP-D4_lengths_Å": [2.073], "ωB97M-V_bond_orders": [0.51]}, {"donor": "H₂O", "B3LYP-D4_lengths_Å": [2.032, 2.033, 2.056, 2.131], "ωB97M-V_bond_orders": [0.41, 0.41, 0.38, 0.28]}], "ωB97M-V_charges_e": {"Ru": 1.39, "C₂H₇NO": 0.64, "H₂O, on average": 0.24}, "ωB97M-V_spin_on_the_centre": 0.94, "the_ligands'_movable_protons_are_on": {"alcohol O, bound to the centre": 1}, "most_positive_proton": {"on": "O", "ωB97M-V_charge_e": 0.458, "B3LYP-D4_bond_length_Å": 0.975}, "ωB97M-V_levels_eV": {"highest filled": -10.601, "lowest empty": -1.654}, "ωB97M-V_dipole_D": 2.96, "ωB97M-V_SMD_solvation_energy_kJ_per_mol": -1884.0, "B3LYP-D4_zero_point_energy_kJ_per_mol": 545.2, "symmetry_number": 1, "searched": {"relaxations by the learned potential": 704, "constitutions ranked by DFT": 29, "forms that DFT began to relax": 20}, "other_forms": [{"form": "[Ru(C₂H₇NO)(H₂O)₅]³⁺", "spin": "doublet", "shape": "octahedral", "donors": {"amine N of C₂H₇NO": 1, "H₂O": 5}, "the_ligands'_movable_protons_are_on": {"alcohol O": 1}, "free_energy_above_it_with_no_outer_waters_kJ_per_mol": {"ωB97M-V": 14.5, "PBE0-D3(BJ)": 11.9, "r²SCAN-D4": 9.9, "LC-ωPBE-D3(BJ)": 18.1}}], "B3LYP-D4_harmonic_wavenumbers_cm⁻¹": "121 134 147 152 163 170 189 197 207 228 241 257 283 315 347 391 406 420 435 445 478 509 524 542 555 566 625 758 792 833 870 877 897 899 986 1038 1063 1158 1194 1242 1289 1321 1383 1440 1454 1465 1578 1607 1614 1633 1669 3082 3088 3151 3166 3441 3506 3687 3691 3698 3707 3721 3766 3769 3772 3792", "B3LYP-D4_atoms_Å": "Ru 0.000 0.000 0.000; N -1.000 -1.416 1.137; C -1.614 -2.427 0.231; C -0.640 -2.733 -0.881; O -0.243 -1.433 -1.425; H -0.339 -1.869 1.780; H -1.724 -0.993 1.729; H -2.539 -1.994 -0.175; H -1.863 -3.344 0.785; H 0.265 -3.239 -0.512; H -1.102 -3.318 -1.687; O -1.776 0.850 -0.506; O 0.976 1.384 -1.293; O 1.793 -0.796 0.530; O 0.217 1.382 1.507; H 0.456 -1.516 -2.100; H -1.732 1.665 -1.039; H -2.490 0.294 -0.869; H 1.541 0.972 -1.969; H 1.531 2.053 -0.855; H 1.938 -1.756 0.442; H 2.592 -0.339 0.209; H 0.425 2.297 1.247; H -0.497 1.431 2.168", "forms_compared_with_outer_waters": {"about": "Each is from its own search, and as DFT left it. Their free energies are by ωB97M-V and the learned potential's vibrations, and are unsure by about 10 kJ/mol. ", "forms": [{"form": "[Ru(C₂H₇NO)(H₂O)₄]³⁺", "spin": "doublet", "shape": "octahedral", "donors": {"amine N of C₂H₇NO": 1, "alcohol OH of C₂H₇NO": 1, "H₂O": 4}, "the_ligands'_movable_protons_are_on": {"alcohol O, bound to the centre": 1}, "free_energy_kJ_per_mol": 0}, {"form": "[Ru(C₂H₇NO)(H₂O)₅]³⁺", "spin": "doublet", "shape": "octahedral", "donors": {"amine N of C₂H₇NO": 1, "H₂O": 5}, "the_ligands'_movable_protons_are_on": {"alcohol O": 1}, "free_energy_kJ_per_mol": 26}]}, "its_clusters_with_outer_waters": [{"hydrogen_bonds_given_to_the_outer_waters": 11, "hydrogen_bonds_taken_from_them": 1, "ωB97M-V_charge_on_them_e": 0.88, "B3LYP-D4_bonds_to_the_centre_Å": {"alcohol OH of C₂H₇NO": [2.039], "amine N of C₂H₇NO": [2.082], "H₂O": [2.024, 2.029, 2.04, 2.168]}, "ωB97M-V_chemical_potential_less_that_with_no_outer_waters_kJ_per_mol": -95.0}], "the_first_cluster's_B3LYP-D4_atoms_Å": "Ru 0.000 0.000 0.000; N -1.241 -1.577 0.552; C -1.460 -2.447 -0.633; C -0.162 -2.564 -1.399; O 0.328 -1.213 -1.606; H -0.813 -2.109 1.320; H -2.143 -1.231 0.898; H -2.230 -1.976 -1.259; H -1.816 -3.443 -0.328; H 0.595 -3.127 -0.829; H -0.312 -3.039 -2.378; O -1.602 0.847 -0.938; O 1.256 1.646 -0.643; O 1.561 -0.894 0.938; O -0.404 1.112 1.642; H 1.248 -1.234 -2.040; H -1.459 1.793 -1.225; H -2.456 0.757 -0.419; H 2.138 1.365 -1.029; H 1.502 2.172 0.155; H 1.327 -1.463 1.731; H 2.379 -0.353 1.131; H 0.356 1.654 1.972; H -0.880 0.619 2.397; O 5.033 2.498 -3.143; H 5.867 2.828 -2.772; H 4.536 3.299 -3.372; O 2.662 -1.364 -2.701; H 3.073 -2.223 -2.515; H 2.619 -1.285 -3.692; O -1.752 -0.211 3.354; H -2.539 0.335 3.557; H -1.285 -0.431 4.187; O 1.868 2.508 1.889; H 2.116 3.358 2.280; H 2.675 1.944 1.875; O -3.990 1.396 3.098; H -4.850 1.221 3.514; H -3.859 2.354 3.187; O 2.538 -1.116 -5.380; H 2.988 -0.315 -5.695; H 1.629 -1.029 -5.708; O -3.695 0.302 0.549; H -3.830 0.747 1.418; H -4.564 0.296 0.119; O 0.686 -2.430 2.865; H 0.501 -2.010 3.737; H 1.221 -3.214 3.058; O 0.009 -1.171 5.255; H 0.661 -0.573 5.655; H -0.278 -1.752 5.979; O 3.725 0.609 1.250; H 3.902 0.712 0.281; H 4.524 0.227 1.643; O -0.734 3.192 -1.798; H 0.135 2.847 -1.495; H -0.900 3.977 -1.253; O 3.642 0.853 -1.444; H 4.151 1.443 -2.050; H 3.434 0.029 -1.944"}], "run_times": ["a search by a learned potential (OrbMol-v2, with a cheap continuum), with single points by B3LYP-D4 in C-PCM water in PySCF, 6 runs (3 to 30 atoms): 18 to 575 s each on 8 vCPUs (AMD EPYC, Intel Xeon).", "relaxation of the likeliest forms by B3LYP-D4 in C-PCM water, in PySCF, 2 runs (19 atoms): 747 to 863 s each on 8 vCPUs (AMD EPYC).", "a search by a learned potential (OrbMol-v2, with a cheap continuum), with single points and forces by B3LYP-D4 in C-PCM water in PySCF, 3 runs (19 to 30 atoms): 160 to 844 s each on 8 vCPUs (AMD EPYC, Intel Xeon).", "relaxation of the likeliest forms by B3LYP-D4 in C-PCM water, in PySCF, 2 runs (3 to 11 atoms): 17 to 141 s each on 4 vCPUs (AMD EPYC, Intel Xeon).", "vibrations by B3LYP-D4 in C-PCM water, in PySCF, 2 runs (3 to 11 atoms): 5 to 93 s each on 4 vCPUs (AMD EPYC).", "def2-TZVPD single points in PySCF, in four functionals in SMD water, and in ωB97M-V also in C-PCM and a vacuum, 14 runs (3 to 27 atoms): 11 to 1,295 s each on 4 vCPUs (AMD EPYC, Intel Xeon).", "vibrations by B3LYP-D4 in C-PCM water, in PySCF, 3 runs (19 to 27 atoms): 388 to 1,106 s each on 16 vCPUs (AMD EPYC).", "a search of outer waters by a learned potential (OrbMol-v2, with a cheap continuum), 8 runs (47 to 63 atoms): 714 to 1,284 s each on 32 vCPUs (AMD EPYC).", "relaxation with outer waters by B3LYP-D4 in C-PCM water, in PySCF, 6 runs (47 to 55 atoms): 538 to 1,447 s each on 16 vCPUs (AMD EPYC, Intel Xeon).", "vibrations with outer waters by B3LYP-D4 in C-PCM water, in PySCF, 16 runs (47 to 60 atoms): 1,372 to 2,560 s each on 32 vCPUs (AMD EPYC).", "def2-TZVPD single points in PySCF, in three functionals in SMD water, 6 runs (47 to 55 atoms): 525 to 2,246 s each on 16 vCPUs (AMD EPYC, Intel Xeon).", "relaxation of the likeliest forms by B3LYP-D4 in C-PCM water, in PySCF, 4 runs (27 atoms): 313 to 1,711 s each on 16 vCPUs (AMD EPYC, Intel Xeon).", "relaxation with outer waters by B3LYP-D4 in C-PCM water, in PySCF, 2 runs (60 to 63 atoms): 1,218 to 1,677 s each on 32 vCPUs (AMD EPYC).", "def2-TZVPD single points in PySCF, in three functionals in SMD water, 2 runs (60 to 63 atoms): 1,194 to 1,376 s each on 32 vCPUs (AMD EPYC)."]}